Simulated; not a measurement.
{"material": "amorphous C₉₄H₆ at 2.896 g/cm³", "family": "covalent amorphous films", "design": {"base": "C", "second": "H", "second_percent": 6, "third": null, "third_percent": 0, "fourth": null, "fourth_percent": 0, "packing": 86}, "nominal_atomic_percent": {"C": 94.0, "H": 6.0}, "method": "One cell of this glass, which learned potentials quenched from the melt and DFT then relaxed. One cell's values scatter about the glass's. Springs hindered gas molecules from forming while it was hot, and where there is Si they also hinder any O from bonding to C or H. The density is an input. So fast a quench leaves far more dangling bonds than a real film has, and the composition may really crystallise or unmix. VASP then calculated the cells in r²SCAN+rVV10 at one k-point, without spin. A cell counts as relaxed if no force is over 0.15 eV/Å. A learned potential proposes how the ions follow a strain or a field, and directions in which it slides are pinned. That can leave one cell's modulus a fifth too high. The moduli are Voigt's averages, an upper bound. Neighbours are counted within 0.4 Å of the sum of their covalent radii but not across four-membered rings, and their means are over the atoms other than hydrogen. The mean bond length averages each kind of bond's median, and leaves out bonds to hydrogen. The formation energy is from the elements' crystals and molecules, whose runs had their own cutoff and k-meshes, with no correction. The electrons' responses are plain r²SCAN's. The spectrum is of independent electrons on a finer mesh, with the empty bands raised by HSE06's shift. The index is at 633 nm, from ε∞ in a finite field, with that spectrum's dispersion. A defect's absorption can pull a cell's index below √ε∞.", "check_against_measurements": {"summary": "Against measurements on deposited films, at their measured densities, this method's mean error, and its root-mean-square error in a change, were: Young's modulus 15% high and 31% (9 cases, and 4 with no value); index 31% high and 76% (10 cases, and 7 with no value); dielectric constant κ 4% low and 23% (13 cases, and 1 with no value). Over amorphous materials of all sorts, they were 1% high and 2% for 50 bond lengths, and 1% high and 13% for 53 coordination numbers. The index did no better than predicting no change. No formation energy or thermal conductivity was compared.", "properties": {"Young's modulus": {"bar": "missed, with an error in a change of 31%, against a bar of 22% and 143% for predicting no change", "least_change_taken_as_resolved": "37%"}, "dielectric constant κ": {"bar": "missed, with an error in a change of 23%, against a bar of 15% and 40% for predicting no change", "least_change_taken_as_resolved": "27%"}, "mean bond length": {"bar": "missed, with an error in a change of 2.7% among films, against a bar of 2% and 22% for predicting no change", "least_change_taken_as_resolved": "4%"}, "mean coordination number": {"bar": "missed, with an error in a change of 13% (15% among films), against a bar of 10% and 69% for predicting no change", "least_change_taken_as_resolved": "17%"}}, "failed": {"refractive index": "an error in a change of 76%, against a bar of 3.5% and 18% for predicting no change"}}, "atoms_in_the_cell": {"C": 96, "H": 6}, "density_g_per_cm3": 2.896, "youngs_modulus_gpa": 588.99, "mean_coordination": 3.583, "mean_bond_length_angstrom": 1.524, "formation_energy_ev_per_atom": 0.573, "pressure_gpa": 3.228, "bulk_modulus_gpa": 316.367, "shear_modulus_gpa": 247.535, "failures": [], "structure_from_the_learned_potential": {"cubic_cell_side_angstrom": 8.727, "positions_angstrom": {"C": [[4.1, 8.508, 1.095], [6.502, 0.08, 1.696], [0.577, 3.351, 0.297], [1.595, 0.849, 5.866], [0.048, 0.709, 2.484], [0.582, 0.991, 1.152], [6.469, 2.885, 2.769], [1.207, 6.028, 6.083], [2.054, 1.636, 3.561], [7.208, 2.778, 3.99], [2.266, 0.757, 8.224], [6.74, 2.0, 6.449], [3.958, 4.639, 4.896], [1.386, 7.249, 6.578], [6.916, 3.298, 1.552], [8.207, 4.128, 6.195], [4.427, 5.086, 3.508], [7.756, 5.957, 4.528], [3.423, 8.714, 7.36], [3.143, 0.824, 2.938], [2.712, 8.427, 1.889], [0.408, 5.735, 3.767], [8.136, 1.03, 0.021], [1.128, 4.267, 7.841], [2.026, 3.598, 7.057], [1.081, 7.313, 0.232], [2.464, 1.855, 5.105], [7.184, 4.98, 5.484], [1.809, 2.828, 2.648], [4.182, 1.398, 0.84], [0.25, 5.182, 6.991], [1.024, 1.161, 7.28], [7.947, 0.233, 5.144], [0.465, 6.387, 1.264], [2.857, 1.977, 0.153], [4.219, 4.056, 7.792], [4.56, 3.411, 5.426], [0.318, 7.54, 7.606], [0.409, 3.368, 5.252], [5.965, 8.477, 6.649], [7.489, 0.243, 2.692], [0.831, 0.87, 3.601], [2.435, 4.346, 4.602], [5.028, 8.256, 3.449], [8.582, 2.931, 4.139], [6.398, 2.313, 5.02], [7.176, 6.408, 5.97], [3.875, 0.115, 4.105], [2.107, 7.28, 2.829], [3.313, 7.719, 4.948], [4.192, 1.746, 2.295], [2.392, 3.948, 3.183], [2.444, 8.228, 6.184], [0.512, 0.546, 4.901], [7.172, 8.679, 4.034], [5.891, 7.336, 5.686], [7.65, 3.029, 7.124], [4.293, 6.334, 8.318], [5.04, 4.14, 0.211], [5.515, 1.763, 0.039], [1.656, 5.734, 4.688], [1.656, 8.681, 0.727], [8.538, 0.24, 7.522], [2.454, 6.903, 4.093], [4.065, 5.428, 7.313], [7.953, 6.475, 7.329], [5.964, 8.051, 8.109], [6.835, 6.781, 8.37], [5.235, 8.351, 2.075], [1.519, 2.415, 1.149], [5.343, 1.895, 7.205], [7.339, 0.499, 6.46], [5.863, 3.148, 0.565], [6.85, 6.128, 0.846], [8.171, 4.039, 1.137], [3.387, 5.03, 1.306], [4.055, 5.677, 5.964], [4.636, 5.495, 0.754], [3.393, 4.731, 2.593], [5.603, 5.662, 2.998], [5.68, 5.897, 1.637], [4.337, 7.822, 8.421], [8.66, 2.318, 8.032], [5.091, 2.394, 3.065], [4.976, 2.289, 4.571], [8.113, 5.404, 1.077], [4.501, 3.04, 6.814], [3.143, 3.001, 7.747], [1.882, 3.318, 5.556], [6.113, 7.713, 4.232], [6.709, 6.446, 3.597], [0.899, 6.531, 2.532], [4.634, 0.717, 6.553], [6.6, 0.615, 0.331], [4.064, 1.227, 5.128], [4.434, 6.916, 5.561]], "H": [[7.012, 3.588, 7.813], [7.254, 6.813, 2.741], [6.236, 4.55, 5.237], [2.534, 4.845, 0.675], [1.978, 6.757, 8.649], [0.242, 4.738, 3.365]]}}, "structure_relaxed_by_dft": {"cubic_cell_side_angstrom": 8.727, "positions_angstrom": {"C": [[4.08, 8.483, 1.101], [6.492, 0.048, 1.679], [0.605, 3.353, 0.28], [1.595, 0.837, 5.859], [8.724, 0.814, 2.457], [0.583, 1.006, 1.142], [6.461, 2.842, 2.82], [1.218, 6.009, 6.092], [2.029, 1.716, 3.556], [7.146, 2.708, 4.053], [2.263, 0.728, 8.224], [6.686, 2.009, 6.494], [3.982, 4.622, 4.888], [1.384, 7.238, 6.573], [6.927, 3.273, 1.588], [8.21, 4.127, 6.146], [4.455, 5.131, 3.509], [7.787, 6.005, 4.522], [3.429, 8.674, 7.36], [3.066, 0.792, 2.956], [2.67, 8.409, 1.904], [0.416, 5.697, 3.779], [8.125, 1.027, 0.021], [1.131, 4.266, 7.834], [2.027, 3.593, 7.048], [1.08, 7.305, 0.23], [2.478, 1.853, 5.117], [7.201, 5.007, 5.442], [1.975, 2.861, 2.568], [4.163, 1.374, 0.849], [0.241, 5.172, 6.971], [1.026, 1.148, 7.278], [7.929, 0.265, 5.157], [0.472, 6.356, 1.254], [2.856, 1.961, 0.129], [4.249, 4.031, 7.803], [4.729, 3.387, 5.433], [0.319, 7.532, 7.6], [0.406, 3.317, 5.248], [5.964, 8.477, 6.647], [7.487, 0.281, 2.669], [0.639, 1.291, 3.665], [2.48, 4.322, 4.6], [4.994, 8.23, 3.443], [8.548, 2.628, 4.25], [6.215, 2.496, 5.149], [7.201, 6.43, 5.942], [3.828, 0.079, 4.11], [2.057, 7.282, 2.848], [3.299, 7.684, 4.956], [4.161, 1.713, 2.309], [2.428, 3.99, 3.148], [2.447, 8.198, 6.183], [0.488, 0.586, 4.92], [7.153, 0.038, 4.032], [5.906, 7.346, 5.68], [7.638, 3.038, 7.115], [4.353, 6.321, 8.286], [5.06, 4.111, 0.23], [5.502, 1.73, 0.064], [1.667, 5.7, 4.697], [1.642, 8.672, 0.734], [8.52, 0.243, 7.517], [2.419, 6.895, 4.109], [4.176, 5.391, 7.277], [7.963, 6.471, 7.305], [5.959, 8.036, 8.102], [6.838, 6.755, 8.335], [5.219, 8.341, 2.073], [1.594, 2.429, 1.099], [5.317, 1.86, 7.258], [7.311, 0.515, 6.465], [5.878, 3.122, 0.597], [6.871, 6.121, 0.816], [8.184, 4.011, 1.128], [3.372, 5.169, 1.304], [4.123, 5.628, 5.948], [4.662, 5.489, 0.746], [3.386, 4.86, 2.587], [5.65, 5.685, 2.993], [5.707, 5.899, 1.631], [4.353, 7.805, 8.415], [8.661, 2.315, 8.01], [5.061, 2.367, 3.083], [4.893, 2.215, 4.563], [8.113, 5.382, 1.061], [4.456, 2.977, 6.853], [3.156, 2.974, 7.706], [1.905, 3.299, 5.549], [6.129, 7.748, 4.218], [6.756, 6.488, 3.579], [0.897, 6.484, 2.531], [4.624, 0.688, 6.561], [6.594, 0.595, 0.33], [4.015, 1.198, 5.135], [4.467, 6.9, 5.551]], "H": [[7.038, 3.628, 7.815], [7.306, 6.843, 2.723], [6.26, 4.611, 5.163], [2.542, 4.939, 0.653], [1.997, 6.769, 8.653], [0.223, 4.694, 3.413]]}}, "run_times": ["melt and quenches on learned NEPs in LAMMPS, and an anneal on PET-MAD-S 1.6, 6 runs (102 to 103 atoms): 7,779 to 8,349 s each on 4 vCPUs (AMD EPYC).", "r²SCAN+rVV10 relaxation in VASP, 6 runs (102 to 103 atoms): 269 to 588 s each on 16 vCPUs (AMD EPYC, Intel Xeon).", "a step, with no result, 4 runs: 28 to 49 s each on 16 vCPUs (AMD EPYC, Intel Xeon).", "r²SCAN+rVV10 elastic constants in VASP, 6 runs (102 to 103 atoms): 452 to 899 s each on 16 vCPUs (AMD EPYC).", "HSE06 levels in VASP, 4 runs (102 to 103 atoms): 66 to 415 s each on 16 vCPUs (AMD EPYC).", "r²SCAN optical spectrum in VASP, 4 runs (102 to 103 atoms): 176 to 374 s each on 16 vCPUs (AMD EPYC, Intel Xeon)."]}